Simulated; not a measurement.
{"formula": "TiIrSi", "space_group": "P-62m", "property": "relaxed structure and formation energy", "method": {"name": "r²SCAN", "program": "dft", "known_error": "On alloys and other crystals with few anions or none in our tests, it missed measured formation enthalpies by 0.05 eV per atom and volumes by 1.5% on average. Its competing phases and elements may have used any of our builds. Put on one zero, their energies agreed within 0.13 meV per atom in nine of ten, but about one magnetic run in fifty ended in another state."}, "notes": ["A learned potential took the relaxation's first steps, and DFT finished it. No distortion of lower symmetry was looked for, except any that an order of spins or orbitals brings, so the crystal may be unstable against one.", "The values with spin–orbit coupling rest on a further run, with no atom moved. All the others leave it out.", "The hull is built from a list of measured and predicted phases of these elements, in the same method. Most of those were relaxed by a learned potential and then loosely by DFT, which in a few left the potential's cell as it was.", "In our tests the cohesive energies of 22 transition metals missed by 0.4 eV per atom on average, and a compound carries its elements' errors in proportion.", "The states at the Fermi level are averaged over about 0.1 eV.", "A label such as Si1 counts that element's sites, in the structure's order.", "The formation energy is relative to ω-Ti (lower in r²SCAN than its usual form), fcc Ir and diamond Si."], "values": {"formation_energy_eV_per_atom": -1.04, "energy_above_hull_meV_per_atom": 28, "cohesive_energy_eV_per_atom": 6.53, "band_gap_eV": 0.0, "states_at_fermi_level_per_eV_per_atom": 0.63, "unenhanced_sommerfeld_coefficient_mJ_per_K2_per_mol_of_atoms": 1.47, "density_g_per_cm3": 10.29, "volume_Å3_per_atom": 14.43, "magnetic_order": "none", "formation_energy_with_spin_orbit_eV_per_atom": -1.034, "band_gap_with_spin_orbit_eV": 0.0, "states_at_fermi_level_with_spin_orbit_per_eV_per_atom": 0.59, "dimensions_of_bonding": 3, "is_polar": false, "nearest_neighbours_Å": {"Ir–Si": 2.39, "Ti–Si": 2.67}, "neighbours": {"Ti": "5 Si at 2.67 Å, 6 Ir (2 at 2.77 and 4 at 3.01 Å) and 4 Ti at 3.24 Å", "Ir": "4 Si (2 at 2.39 and 2 at 2.48 Å), 2 Ir at 2.75 Å and 6 Ti (2 at 2.77 and 4 at 3.01 Å)", "Si1": "6 Ir at 2.48 Å and 3 Ti at 2.67 Å", "Si2": "3 Ir at 2.39 Å and 6 Ti at 2.67 Å"}, "shortest_distances_of_other_pairs_Å": {"Si–Si": 3.62}, "lowest_mixture_of_other_formulas": [{"formula": "Ti2IrSi2", "space_group": "P4/mbm", "share_of_atoms": 0.667, "formation_energy_eV_per_atom": -0.962, "structure_is_from": "Alexandria"}, {"formula": "Ti2Ir5Si", "space_group": "Pbam", "share_of_atoms": 0.267, "formation_energy_eV_per_atom": -0.914, "structure_is_from": "Alexandria"}, {"formula": "IrSi", "space_group": "Pnma", "share_of_atoms": 0.067, "formation_energy_eV_per_atom": -0.731, "structure_is_from": "the Materials Project"}], "energy_above_that_mixture_meV_per_atom": -106}, "structure": {"cell": {"a": 6.275, "c": 3.808}, "sites": [["Ti", "3f", 0.4262, 0, 0], ["Ir", "3g", 0.7474, 0, 0.5], ["Si", "1a", 0, 0, 0], ["Si", "2d", "1/3", "2/3", 0.5]], "relaxed_in": "r²SCAN", "before_relaxation": {"source": "a calculated one from the Alexandria database", "space_group": "P-62m", "cell": {"a": 6.313, "c": 3.818}, "sites": [["Ti", "3f", 0.4244, 0, 0], ["Ir", "3g", 0.7479, 0, 0.5], ["Si", "1a", 0, 0, 0], ["Si", "2d", "1/3", "2/3", 0.5]]}}, "notes_on_the_results": {"notes": ["The crystal lies 28 meV per atom above another structure of this formula, one from the Materials Project in space group Pnma. That structure has a formation energy of −1.068 eV per atom and 14.5 Å³ per atom, and is listed with 12 atoms in its primitive cell. On its own mesh of k-points, that structure's gap is zero in r²SCAN. The Materials Project or the COD lists a sample in that space group.", "No lower state came from starting with parallel or opposed spins."]}, "run_times": {"relaxation_and_ground_state": ["The learned potential PET-MAD, first guess at the structure, which DFT may not use (9 atoms): 11 s on 4 vCPUs (AMD EPYC).", "r²SCAN single point, 9 runs: from 9 s (9 atoms, 324 k-points, light settings) to 38 s (18 atoms, 180 k-points, spin-polarised, light settings) on 4 vCPUs (AMD EPYC), summing to 2.8 min.", "r²SCAN single point, 3 runs (18 atoms, spin-polarised, light settings): from 15 s to 20 s (both of those: 180 k-points) on 16 vCPUs (AMD EPYC), summing to 53 s.", "r²SCAN relaxation (9 atoms, 360 k-points, 6 steps): 24 s on 4 vCPUs (AMD EPYC).", "r²SCAN single point with band energies (9 atoms, 490 k-points, bands at 168 k-points): 12 s on 16 vCPUs (AMD EPYC).", "r²SCAN single point with density of states (9 atoms, 200 k-points, 1,600-point k-mesh for the density of states): 12 s on 4 vCPUs (AMD EPYC).", "r²SCAN+SOC single point with density of states (9 atoms, 200 k-points, 1,600-point k-mesh for the density of states): 20 s on 16 vCPUs (AMD EPYC).", "Together these used 37 vCPU-minutes."]}}